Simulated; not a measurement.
{"formula": "Ta6WFe", "space_group": "I4/mmm", "property": "altermagnetism and spin splitting", "method": {"name": "r²SCAN", "program": "dft", "known_error": "Its classing of a given order agreed with a second analysis for all 137 antiferromagnets in our tests, so it is as sure as the calculated order and structure."}, "notes": ["In the calculated order, spins are opposed in all of the Fe–Fe pairs at 4.52 Å and in none at 6.39 Å. The real crystal's pattern can be another.", "The values leave out spin–orbit coupling.", "The remaining notes are on the crystal's structure and ground state.", "r²SCAN puts the magnetic metals Cr, Fe and Co too low in energy beside many of their compounds, so one that has been made can seem unstable, most of all where that element is among its competing phases.", "r²SCAN can give a metal moments that are too large, or that the real one lacks, and can choose the wrong order."], "caution": "The crystal's structure or ground state is in some doubt; see the notes after the results.", "values": {"is_altermagnet": false, "largest_spin_moment_within_a_sphere_μB": 1.77}, "structure": {"cell": {"a": 4.521, "c": 13.215}, "sites": [["Ta", "4e", 0, 0, 0.2487], ["Ta", "8g", 0, 0.5, 0.1182], ["W", "2a", 0, 0, 0], ["Fe", "2b", 0, 0, 0.5]], "relaxed_in": "r²SCAN", "starting_structure": "a guess, made by putting other elements into a known structure and scaling its cell"}, "ground_state": {"method": "r²SCAN", "program": "dft", "energy_above_hull_meV_per_atom": 44, "magnetic_order": "antiferromagnetic", "kind_of_order_is_decided_in_this_method": false}, "notes_on_the_results": {"notes": ["It isn't an altermagnet, since a translation takes one spin's atoms to the other's, which makes the two spins' bands the same at every k-point. None of the orders that were searched is one.", "The remaining notes are on the crystal's structure and ground state.", "The magnetic order is undecided, since the lowest states are too close to rank with confidence."]}}